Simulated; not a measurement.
{"formula": "Mg2Pt3O8", "space_group": "C2/m", "property": "Bader charges", "method": {"name": "r²SCAN, with Bader's analysis of the density", "program": "our DFT code", "known_error": "In our tests on over 100 crystals, our DFT code's and VASP's mean charges of an element differed by 0.01 e in the median, and by about 0.3 e at most, in perchlorates, where our DFT code's match a calculation with all the electrons."}, "notes": ["Sites are numbered by element in the order of the structure's list, and are given only where an element's atoms differ by 0.05 e or more.", "A Bader charge is not an oxidation state: in a salt it's usually smaller, and in an alloy it also counts how the atoms share the space.", "Our own script averages the atoms' charges, and gives any maximum of the density on a bond between two like atoms of a non-metal or metalloid to those atoms.", "The values leave out spin–orbit coupling.", "The remaining notes are on the crystal's structure and ground state.", "In our tests on compounds of Rh, Ir, Pd, Pt or Au with oxygen or a halogen, the gap in r²SCAN was typically 30 to 50% narrower than HSE06's, which may itself be too wide."], "values": {"mean_charges_e": {"Mg": 1.77, "Pt": 1.6, "O": -1.04}, "charges_of_unlike_sites_e": {"Pt1": 1.53, "Pt2": 1.63, "O1": -0.86, "O2": -1.05, "O3": -1.12}, "mean_basin_volumes_Å3": {"Mg": 5.3, "Pt": 12.7, "O": 12.8}}, "structure": {"cell": {"a": 9.634, "b": 6.03, "c": 5.297, "beta": 100.75}, "sites": [["Mg", "4i", 0.2976, 0, 0.9202], ["Pt", "2a", 0, 0, 0], ["Pt", "4h", 0, 0.2516, 0.5], ["O", "4i", 0.1046, 0, 0.3645], ["O", "4i", 0.3961, 0, 0.6274], ["O", "8j", 0.1224, 0.2276, 0.8574]], "relaxed_in": "r²SCAN", "starting_structure": "a calculated one from the Alexandria database"}, "ground_state": {"method": "r²SCAN", "program": "our DFT code", "energy_above_hull_meV_per_atom": 35, "magnetic_order": "none"}, "notes_on_the_results": {"notes": ["The remaining notes are on the crystal's structure and ground state.", "Another structure of this formula, one built by analogy with a form of Ca₂Pt₃O₈, in space group R-3m, lies 8 meV per atom below the crystal."]}, "run_times": {"this_property": ["Our DFT code, r²SCAN single point with Bader charges (13 atoms, 288 k-points): 25 s on 4 vCPUs (AMD EPYC)."]}}